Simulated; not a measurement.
{"formula": "Rb2Cr2O7", "space_group": "C2/c", "property": "shifts of the vibrations at Γ with pressure", "method": {"name": "harmonic modes at Γ, from force constants by perturbation theory in r²SCAN, in cells with 2% less and more volume, with the shape and atoms relaxed", "program": "The DFT code, with our own scripts for the modes and their slopes", "known_error": "In our tests on 14 insulators without moments, half of 62 measured slopes, all under 10 cm⁻¹ per GPa, were met within 0.4, and nine in ten within 1.1."}, "notes": ["A Grüneisen parameter is −d ln ν/d ln V, and a slope is that times the frequency over the bulk modulus, both at zero pressure and 0 K.", "Under 50 cm⁻¹ neither a Grüneisen parameter nor a slope counts as a value, since a small error in the forces can change them much.", "In our tests, two codes' Grüneisen parameters differed by up to 0.15 for lines above 170 cm⁻¹, and mostly by up to 0.4 for those from 90 to 150, and none under 90 was compared. For a line near 90 cm⁻¹ that pressure softens fast, they were −5.9 and −4.4.", "Polar modes are taken at their transverse frequencies.", "The cell's angles change too, so the axes' changes needn't add up to the volume's.", "The remaining notes are on the crystal's structure and ground state.", "In a chromate or an alkali metal's vanadate, the gap in r²SCAN can be too wide, as four were by 15 to 23% in our tests."], "values": {"highest_mode_slope_cm-1_per_GPa": 6.3, "highest_mode_gruneisen_parameter": 0.12, "least_gruneisen_parameter_of_modes_from_50_cm-1": -0.26, "modes": [{"frequency_cm-1": 23, "symmetry": "Bg", "allowed_in": "Raman", "gruneisen_parameter": null, "slope_cm-1_per_GPa": null, "kinetic_energy_and_motion": "Rb 53%, O 31%, Cr 16%"}, {"frequency_cm-1": 42, "symmetry": "Bg", "allowed_in": "Raman", "gruneisen_parameter": null, "slope_cm-1_per_GPa": null, "kinetic_energy_and_motion": "O 38%, Cr 34%, Rb 28%; shifts Cr₂O₇ groups"}, {"frequency_cm-1": 42, "symmetry": "Bu", "allowed_in": "infrared", "gruneisen_parameter": null, "slope_cm-1_per_GPa": null, "kinetic_energy_and_motion": "Rb 57%, O 28%, Cr 16%"}, {"frequency_cm-1": 48, "symmetry": "Ag", "allowed_in": "Raman", "gruneisen_parameter": null, "slope_cm-1_per_GPa": null, "kinetic_energy_and_motion": "Rb 73%, O 17%"}, {"frequency_cm-1": 53, "symmetry": "Ag", "allowed_in": "Raman", "gruneisen_parameter": 1.7, "slope_cm-1_per_GPa": 4.7, "kinetic_energy_and_motion": "Rb 51%, O 30%, Cr 19%"}, {"frequency_cm-1": 57, "symmetry": "Au", "allowed_in": "infrared", "gruneisen_parameter": 1.8, "slope_cm-1_per_GPa": 5.2, "kinetic_energy_and_motion": "Rb 48%, O 47%"}, {"frequency_cm-1": 60, "symmetry": "Bg", "allowed_in": "Raman", "gruneisen_parameter": 3.4, "slope_cm-1_per_GPa": 10.3, "kinetic_energy_and_motion": "Rb 48%, O 29%, Cr 23%"}, {"frequency_cm-1": 68, "symmetry": "Bu", "allowed_in": "infrared", "gruneisen_parameter": 1.5, "slope_cm-1_per_GPa": 5.2, "kinetic_energy_and_motion": "O 56%, Rb 31%"}, {"frequency_cm-1": 71, "symmetry": "Au", "allowed_in": "infrared", "gruneisen_parameter": 2.4, "slope_cm-1_per_GPa": 8.8, "kinetic_energy_and_motion": "Rb 68%, O 20%"}, {"frequency_cm-1": 71, "symmetry": "Ag", "allowed_in": "Raman", "gruneisen_parameter": 1.4, "slope_cm-1_per_GPa": 5.2, "kinetic_energy_and_motion": "Rb 78%, O 17%"}, {"frequency_cm-1": 76, "symmetry": "Bg", "allowed_in": "Raman", "gruneisen_parameter": 1.5, "slope_cm-1_per_GPa": 5.7, "kinetic_energy_and_motion": "O 49%, Rb 36%, Cr 16%; turns Cr₂O₇ groups"}, {"frequency_cm-1": 85, "symmetry": "Ag", "allowed_in": "Raman", "gruneisen_parameter": 1.8, "slope_cm-1_per_GPa": 7.7, "kinetic_energy_and_motion": "O 60%, Rb 31%"}, {"frequency_cm-1": 85, "symmetry": "Bg", "allowed_in": "Raman", "gruneisen_parameter": 2.7, "slope_cm-1_per_GPa": 11.7, "kinetic_energy_and_motion": "Rb 58%, O 24%, Cr 18%"}, {"frequency_cm-1": 87, "symmetry": "Au", "allowed_in": "infrared", "gruneisen_parameter": 2.2, "slope_cm-1_per_GPa": 10.0, "kinetic_energy_and_motion": "Rb 56%, O 32%"}, {"frequency_cm-1": 90, "symmetry": "Ag", "allowed_in": "Raman", "gruneisen_parameter": 2.6, "slope_cm-1_per_GPa": 12.0, "kinetic_energy_and_motion": "O 46%, Cr 32%, Rb 22%"}, {"frequency_cm-1": 93, "symmetry": "Bu", "allowed_in": "infrared", "gruneisen_parameter": 2.6, "slope_cm-1_per_GPa": 12.7, "kinetic_energy_and_motion": "Rb 62%, O 23%, Cr 15%"}, {"frequency_cm-1": 94, "symmetry": "Au", "allowed_in": "infrared", "gruneisen_parameter": 1.6, "slope_cm-1_per_GPa": 7.7, "kinetic_energy_and_motion": "Rb 53%, O 30%, Cr 16%"}, {"frequency_cm-1": 104, "symmetry": "Bu", "allowed_in": "infrared", "gruneisen_parameter": 2.5, "slope_cm-1_per_GPa": 13.6, "kinetic_energy_and_motion": "O 42%, Rb 35%, Cr 23%"}, {"frequency_cm-1": 115, "symmetry": "Bg", "allowed_in": "Raman", "gruneisen_parameter": 2.1, "slope_cm-1_per_GPa": 12.4, "kinetic_energy_and_motion": "Rb 54%, O 31%"}, {"frequency_cm-1": 125, "symmetry": "Bg", "allowed_in": "Raman", "gruneisen_parameter": 2.1, "slope_cm-1_per_GPa": 13.5, "kinetic_energy_and_motion": "O 77%; turns Cr₂O₇ groups"}, {"frequency_cm-1": 129, "symmetry": "Bu", "allowed_in": "infrared", "gruneisen_parameter": 1.8, "slope_cm-1_per_GPa": 11.8, "kinetic_energy_and_motion": "O 88%; bends Cr₂O₇ groups"}, {"frequency_cm-1": 132, "symmetry": "Bg", "allowed_in": "Raman", "gruneisen_parameter": 1.8, "slope_cm-1_per_GPa": 12.5, "kinetic_energy_and_motion": "O 88%; bends Cr₂O₇ groups"}, {"frequency_cm-1": 134, "symmetry": "Au", "allowed_in": "infrared", "gruneisen_parameter": 1.8, "slope_cm-1_per_GPa": 12.4, "kinetic_energy_and_motion": "O 65%, Rb 21%; bends Cr₂O₇ groups"}, {"frequency_cm-1": 137, "symmetry": "Ag", "allowed_in": "Raman", "gruneisen_parameter": 2.2, "slope_cm-1_per_GPa": 15.3, "kinetic_energy_and_motion": "O 71%, Cr 15%; bends Cr₂O₇ groups"}, {"frequency_cm-1": 141, "symmetry": "Au", "allowed_in": "infrared", "gruneisen_parameter": 2.1, "slope_cm-1_per_GPa": 15.4, "kinetic_energy_and_motion": "O 72%, Cr 18%; bends Cr₂O₇ groups"}, {"frequency_cm-1": 141, "symmetry": "Ag", "allowed_in": "Raman", "gruneisen_parameter": 2.0, "slope_cm-1_per_GPa": 14.8, "kinetic_energy_and_motion": "O 56%, Rb 31%"}, {"frequency_cm-1": 143, "symmetry": "Bu", "allowed_in": "infrared", "gruneisen_parameter": 2.1, "slope_cm-1_per_GPa": 15.7, "kinetic_energy_and_motion": "O 75%, Rb 19%"}, {"frequency_cm-1": 232, "symmetry": "Ag", "allowed_in": "Raman", "gruneisen_parameter": 0.3, "slope_cm-1_per_GPa": 3.6, "kinetic_energy_and_motion": "O 79%, Cr 21%; bends Cr₂O₇ groups"}, {"frequency_cm-1": 234, "symmetry": "Au", "allowed_in": "infrared", "gruneisen_parameter": 0.29, "slope_cm-1_per_GPa": 3.5, "kinetic_energy_and_motion": "O 84%, Cr 16%; bends Cr₂O₇ groups"}, {"frequency_cm-1": 237, "symmetry": "Bg", "allowed_in": "Raman", "gruneisen_parameter": 0.18, "slope_cm-1_per_GPa": 2.2, "kinetic_energy_and_motion": "O 82%, Cr 18%; bends Cr₂O₇ groups"}, {"frequency_cm-1": 242, "symmetry": "Ag", "allowed_in": "Raman", "gruneisen_parameter": 0.23, "slope_cm-1_per_GPa": 2.9, "kinetic_energy_and_motion": "O 83%, Cr 17%; bends Cr₂O₇ groups"}, {"frequency_cm-1": 242, "symmetry": "Au", "allowed_in": "infrared", "gruneisen_parameter": 0.24, "slope_cm-1_per_GPa": 2.9, "kinetic_energy_and_motion": "O 83%, Cr 17%; bends Cr₂O₇ groups"}, {"frequency_cm-1": 243, "symmetry": "Bu", "allowed_in": "infrared", "gruneisen_parameter": 0.24, "slope_cm-1_per_GPa": 3.0, "kinetic_energy_and_motion": "O 80%, Cr 19%; bends Cr₂O₇ groups"}, {"frequency_cm-1": 342, "symmetry": "Bu", "allowed_in": "infrared", "gruneisen_parameter": 0.05, "slope_cm-1_per_GPa": 0.8, "kinetic_energy_and_motion": "O 95%; bends Cr₂O₇ groups"}, {"frequency_cm-1": 342, "symmetry": "Bg", "allowed_in": "Raman", "gruneisen_parameter": 0.09, "slope_cm-1_per_GPa": 1.5, "kinetic_energy_and_motion": "O 99%; bends Cr₂O₇ groups"}, {"frequency_cm-1": 380, "symmetry": "Ag", "allowed_in": "Raman", "gruneisen_parameter": 0.04, "slope_cm-1_per_GPa": 0.8, "kinetic_energy_and_motion": "O 87%; bends Cr₂O₇ groups"}, {"frequency_cm-1": 381, "symmetry": "Bu", "allowed_in": "infrared", "gruneisen_parameter": 0.07, "slope_cm-1_per_GPa": 1.3, "kinetic_energy_and_motion": "O 84%, Cr 16%; bends Cr₂O₇ groups"}, {"frequency_cm-1": 381, "symmetry": "Au", "allowed_in": "infrared", "gruneisen_parameter": 0.07, "slope_cm-1_per_GPa": 1.3, "kinetic_energy_and_motion": "O 87%; bends Cr₂O₇ groups"}, {"frequency_cm-1": 387, "symmetry": "Ag", "allowed_in": "Raman", "gruneisen_parameter": 0.23, "slope_cm-1_per_GPa": 4.5, "kinetic_energy_and_motion": "O 89%; bends Cr₂O₇ groups"}, {"frequency_cm-1": 387, "symmetry": "Bu", "allowed_in": "infrared", "gruneisen_parameter": 0.01, "slope_cm-1_per_GPa": 0.1, "kinetic_energy_and_motion": "O 78%, Cr 22%; bends Cr₂O₇ groups"}, {"frequency_cm-1": 388, "symmetry": "Au", "allowed_in": "infrared", "gruneisen_parameter": 0.18, "slope_cm-1_per_GPa": 3.5, "kinetic_energy_and_motion": "O 85%; bends Cr₂O₇ groups"}, {"frequency_cm-1": 393, "symmetry": "Bg", "allowed_in": "Raman", "gruneisen_parameter": 0.12, "slope_cm-1_per_GPa": 2.5, "kinetic_energy_and_motion": "O 84%, Cr 16%; bends Cr₂O₇ groups"}, {"frequency_cm-1": 398, "symmetry": "Bg", "allowed_in": "Raman", "gruneisen_parameter": 0.05, "slope_cm-1_per_GPa": 1.1, "kinetic_energy_and_motion": "O 79%, Cr 21%; bends Cr₂O₇ groups"}, {"frequency_cm-1": 404, "symmetry": "Bu", "allowed_in": "infrared", "gruneisen_parameter": 0.19, "slope_cm-1_per_GPa": 4.0, "kinetic_energy_and_motion": "O 86%; bends Cr₂O₇ groups"}, {"frequency_cm-1": 408, "symmetry": "Ag", "allowed_in": "Raman", "gruneisen_parameter": 0.17, "slope_cm-1_per_GPa": 3.5, "kinetic_energy_and_motion": "O 83%, Cr 17%; bends Cr₂O₇ groups"}, {"frequency_cm-1": 412, "symmetry": "Bg", "allowed_in": "Raman", "gruneisen_parameter": 0.2, "slope_cm-1_per_GPa": 4.3, "kinetic_energy_and_motion": "O 84%, Cr 16%; bends Cr₂O₇ groups"}, {"frequency_cm-1": 412, "symmetry": "Au", "allowed_in": "infrared", "gruneisen_parameter": 0.2, "slope_cm-1_per_GPa": 4.3, "kinetic_energy_and_motion": "O 84%, Cr 16%; bends Cr₂O₇ groups"}, {"frequency_cm-1": 596, "symmetry": "Au", "allowed_in": "infrared", "gruneisen_parameter": 0.41, "slope_cm-1_per_GPa": 12.7, "kinetic_energy_and_motion": "O 61%, Cr 39%; stretches Cr–O symmetrically"}, {"frequency_cm-1": 601, "symmetry": "Ag", "allowed_in": "Raman", "gruneisen_parameter": 0.42, "slope_cm-1_per_GPa": 12.9, "kinetic_energy_and_motion": "O 61%, Cr 39%; stretches Cr–O symmetrically"}, {"frequency_cm-1": 779, "symmetry": "Bu", "allowed_in": "infrared", "gruneisen_parameter": -0.26, "slope_cm-1_per_GPa": -10.3, "kinetic_energy_and_motion": "O 78%, Cr 22%; stretches Cr–O antisymmetrically"}, {"frequency_cm-1": 784, "symmetry": "Bg", "allowed_in": "Raman", "gruneisen_parameter": -0.23, "slope_cm-1_per_GPa": -9.4, "kinetic_energy_and_motion": "O 77%, Cr 23%; stretches Cr–O antisymmetrically"}, {"frequency_cm-1": 948, "symmetry": "Bu", "allowed_in": "infrared", "gruneisen_parameter": 0.1, "slope_cm-1_per_GPa": 5.0, "kinetic_energy_and_motion": "O 96%; stretches Cr–O symmetrically"}, {"frequency_cm-1": 949, "symmetry": "Bg", "allowed_in": "Raman", "gruneisen_parameter": 0.11, "slope_cm-1_per_GPa": 5.4, "kinetic_energy_and_motion": "O 96%; stretches Cr–O symmetrically"}, {"frequency_cm-1": 970, "symmetry": "Ag", "allowed_in": "Raman", "gruneisen_parameter": 0.09, "slope_cm-1_per_GPa": 4.6, "kinetic_energy_and_motion": "O 70%, Cr 30%; stretches Cr–O antisymmetrically"}, {"frequency_cm-1": 973, "symmetry": "Au", "allowed_in": "infrared", "gruneisen_parameter": 0.14, "slope_cm-1_per_GPa": 7.0, "kinetic_energy_and_motion": "O 84%, Cr 16%; stretches Cr–O"}, {"frequency_cm-1": 974, "symmetry": "Bu", "allowed_in": "infrared", "gruneisen_parameter": 0.12, "slope_cm-1_per_GPa": 6.2, "kinetic_energy_and_motion": "O 68%, Cr 32%; stretches Cr–O antisymmetrically"}, {"frequency_cm-1": 980, "symmetry": "Ag", "allowed_in": "Raman", "gruneisen_parameter": 0.14, "slope_cm-1_per_GPa": 6.8, "kinetic_energy_and_motion": "O 83%, Cr 17%; stretches Cr–O"}, {"frequency_cm-1": 983, "symmetry": "Au", "allowed_in": "infrared", "gruneisen_parameter": 0.09, "slope_cm-1_per_GPa": 4.6, "kinetic_energy_and_motion": "O 68%, Cr 32%; stretches Cr–O antisymmetrically"}, {"frequency_cm-1": 984, "symmetry": "Bg", "allowed_in": "Raman", "gruneisen_parameter": 0.11, "slope_cm-1_per_GPa": 5.5, "kinetic_energy_and_motion": "O 67%, Cr 33%; stretches Cr–O antisymmetrically"}, {"frequency_cm-1": 1000, "symmetry": "Au", "allowed_in": "infrared", "gruneisen_parameter": 0.1, "slope_cm-1_per_GPa": 4.9, "kinetic_energy_and_motion": "O 69%, Cr 31%; stretches Cr–O antisymmetrically"}, {"frequency_cm-1": 1003, "symmetry": "Ag", "allowed_in": "Raman", "gruneisen_parameter": 0.1, "slope_cm-1_per_GPa": 4.9, "kinetic_energy_and_motion": "O 68%, Cr 32%; stretches Cr–O antisymmetrically"}, {"frequency_cm-1": 1006, "symmetry": "Bu", "allowed_in": "infrared", "gruneisen_parameter": 0.08, "slope_cm-1_per_GPa": 4.3, "kinetic_energy_and_motion": "O 67%, Cr 33%; stretches Cr–O antisymmetrically"}, {"frequency_cm-1": 1009, "symmetry": "Bg", "allowed_in": "Raman", "gruneisen_parameter": 0.12, "slope_cm-1_per_GPa": 6.3, "kinetic_energy_and_motion": "O 68%, Cr 32%; stretches Cr–O antisymmetrically"}], "bulk_modulus_GPa": 19, "percent_change_of_axes_for_1_percent_of_volume": {"a": 0.35, "b": 0.4, "c": 0.24}}, "structure": {"cell": {"a": 13.326, "b": 7.605, "c": 7.712, "beta": 91.57}, "sites": [["Rb", "8f", 0.1461, 0.1453, 0.3516], ["Cr", "8f", 0.101, 0.3289, 0.859], ["O", "4e", 0, 0.5632, 0.25], ["O", "8f", 0.0585, 0.2016, 0.0073], ["O", "8f", 0.1583, 0.2093, 0.7203], ["O", "8f", 0.1763, 0.4737, 0.9397]], "relaxed_in": "r²SCAN", "starting_structure": "a measured one from the Crystallography Open Database"}, "ground_state": {"method": "r²SCAN", "program": "dft", "energy_above_hull_meV_per_atom": 0, "magnetic_order": "none"}, "notes_on_the_results": {"notes": ["A separate calculation of its harmonic spectrum, by frozen waves, found no imaginary mode at its own wavevectors."]}, "run_times": {"this_property": ["r²SCAN relaxation in a fixed cell, 9 runs (22 atoms, 120 k-points): from 16 s (2 steps) to 32 s (4 steps) on 16 vCPUs (AMD EPYC), summing to 3.7 min.", "r²SCAN DFPT Γ-point phonons with their ground state, 3 runs (22 atoms, 3×3×3 k-mesh): 81 to 88 s each on 16 vCPUs (Intel Xeon), summing to 4.2 min.", "Together these used 2.1 vCPU-hours."]}}